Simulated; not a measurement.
{"formula": "CrNi7", "space_group": "P-6m2", "property": "optical response and colour of a metal", "method": {"name": "r²SCAN", "program": "dft", "known_error": "In our tests on 21 metals, its reflectance near 633 nm missed the measured one by 4 percentage points in the median, but by 19 to 28 in copper, TiN and AuAl₂, and in an earlier test by 38 in VN."}, "notes": ["The spectrum is that of independent particles, without local fields or spin–orbit coupling. The free electrons' damping isn't calculated, but taken as 0.1 eV. The transitions between bands are smeared by 0.1 eV, and their lifetimes, which would smooth peaks and dips, are left out.", "A reflectance is a flat surface's at normal incidence, and the colour is that of its mirror reflection in daylight. They and ε are means over polarisations. The film is free-standing and has that mean ε, and the sunlight is AM1.5G. The sphere is far smaller than the wavelength, and a value for a range is a mean over photon energy.", "These are the figures of the magnetic order that is given, and can change much with that order. The plasma energy and colour can be far off if the moments are false.", "The lowest plasmon is taken as the first energy at which ε₁ rises through zero with an ε₂ under 2, or under 5 if that zero is sharp.", "The remaining notes are on the crystal's structure and ground state.", "r²SCAN puts the magnetic metals Cr, Fe and Co too low in energy beside many of their compounds, so one that has been made can seem unstable, most of all where that element is among its competing phases.", "r²SCAN can give a metal moments that are too large, or that the real one lacks, and can choose the wrong order."], "caution": "The crystal's structure or ground state is in some doubt; see the notes after the results.", "structure": {"cell": {"a": 4.973, "c": 4.057}, "sites": [["Cr", "1a", 0, 0, 0], ["Ni", "1d", "1/3", "2/3", 0.5], ["Ni", "3j", 0.4987, 0.5013, 0], ["Ni", "3k", 0.8292, 0.1708, 0.5]], "relaxed_in": "r²SCAN", "starting_structure": "a calculated one from the Alexandria database"}, "values": {"unscreened_plasma_energy_of_free_electrons_eV": 3.8, "least_unscreened_plasma_energy_over_polarisations_eV": 3.3, "polarisation_of_plasmon_and_onset": "across c", "lowest_plasmon_eV": null, "interband_onset_eV": null, "reflectance_percent": {"450 nm": 57, "550 nm": 65, "633 nm": 68, "650 nm": 69}, "permittivity_at_633_nm": {"ε1": -13, "ε2": 22}, "interband_ε2": {"0.5 eV": 98, "0.75 eV": 77, "1 eV": 73, "1.25 eV": 45, "1.5 eV": 32, "2 eV": 21, "3 eV": 14, "5 eV": 6.4}, "plasmonic_quality_−ε1/ε2_at_633_nm": 0.59, "colour_CIELAB": {"L*": 84, "a*": 1, "b*": 6, "C*": 6}, "sunlight_absorbed_by_an_opaque_piece_percent": 31, "daylight_through_a_10_nm_film_percent": 22, "width_of_hyperbolic_range_eV": 0.0, "absorption_of_a_small_sphere_in_water_um2_per_um3": {"400 to 700 nm": 15, "700 to 1350 nm": 3.2}, "mean_interband_ε2_from_800_to_2500_nm": 63}, "ground_state": {"method": "r²SCAN", "program": "dft", "energy_above_hull_meV_per_atom": 58, "magnetic_order": "ferromagnetic"}, "notes_on_the_results": {"notes": ["The free electrons' plasma energy is 3.80 eV (4.0 across c and 3.3 along c). The plasmon is given for light polarised across c, where the crystal conducts best. That polarisation's ε₁ first rises through zero at 9.93 eV, but with an ε₂ of 2.0 that is too damped to count as a plasmon. With such a loss a zero counts only if its width is under a fifth of its energy, and this one's width is 7.43 eV. That polarisation has no plasmon up to 24 eV.", "Up to 8 eV, the mean ε₂ of the transitions between bands has a local peak of 9.5 at 5.6 eV. For light polarised across c, the ε₂ of the transitions between bands is already over 1 at 0.3 eV, the lowest energy that is looked at, so no onset is given.", "Between 0.5 and 5 eV, a small sphere of it in water absorbs with its most prominent peak at 4.55 eV, where its cross-section for each volume is 77 μm² per μm³ and ε is −2.6 + 6.1i. The sphere's plasmon needs ε₁ near −3.5 and a small ε₂.", "The remaining notes are on the crystal's structure and ground state.", "Another structure of this formula, one from Alexandria in space group Fm-3m, lies 21 meV per atom below the crystal."]}, "run_times": {"this_property": ["r²SCAN single point with independent-particle optics (8 atoms, 1,200 k-points, 145 bands, k·p interpolation between the k-points, spin-polarised): 7.2 min on 4 vCPUs (Intel Xeon)."]}}